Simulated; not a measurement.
{"formula": "SrPt2SnSb", "space_group": "P2_1/m", "property": "Mössbauer parameters", "of": {"nucleus": "119Sn"}, "method": {"name": "r²SCAN", "program": "dft", "known_error": "In our tests its isomer shifts missed 27 measured ones by 0.12 mm/s on average, and its splittings were typically a quarter off, and too large for tin(II)."}, "notes": ["The parameters are for atoms at rest. Velocities are for the γ ray of 23.87 keV. The splitting has the sign of eQVzz, for the excited level's tabulated quadrupole moment Q of −132 mb (Stone, IAEA, INDC(NDS)-0833, 2021).", "The isomer shift is against CaSnO₃ or SnO₂, from the density at the nucleus by a straight line that is fitted to the measured shifts of 27 sites. How well it ranks similar crystals hasn't been tested.", "Spin–orbit coupling is left out, which can move the gradients at and beside Pt, Sn and Sb. In our tests it moved some heavy elements' by next to nothing, and Bi's in Bi₂Se₃ by over half."], "values": {"sites": {"Sn": {"isomer_shift_mm_per_s": 1.69, "quadrupole_splitting_mm_per_s": 0.82, "Vzz_1e21_V_per_m2": -9.85, "asymmetry": 0.18, "Vzz_axis": "along c"}}}, "structure": {"cell": {"a": 4.688, "b": 4.62, "c": 10.682, "beta": 91.97}, "sites": [["Sr", "2e", 0.2404, 0.25, 0.2436], ["Pt", "2e", 0.2621, 0.25, 0.6283], ["Pt", "2e", 0.8062, 0.25, 0.0027], ["Sn", "2e", 0.7525, 0.25, 0.5011], ["Sb", "2e", 0.2916, 0.25, 0.8765]], "relaxed_in": "r²SCAN", "starting_structure": "a calculated one from the Open Quantum Materials Database"}, "ground_state": {"method": "r²SCAN", "program": "dft", "energy_above_hull_meV_per_atom": 16, "magnetic_order": "none"}, "notes_on_the_results": {"notes": ["By Löwdin's projections, Sn's valence shell holds 1.37 s and 2.73 p electrons, of which the p orbital along the axis of Vzz holds 1.04 electrons, and the two across it 0.85 each on average. These counts move charge from anions to cations, so they compare only between sites with like neighbours, and to about 0.03 electron. In our tests an imbalance of under 0.2 electron followed the gradient poorly. In a few test crystals an s electron was worth about +3.6 mm/s of shift, and a p electron −0.4."]}, "run_times": {"this_property": ["r²SCAN single point with electric field gradients, 2 runs (10 atoms): 20 s (784 k-points) and 37 s (1,728 k-points) on 16 vCPUs (AMD EPYC).", "r²SCAN single point (10 atoms, 384 k-points): 19 s on 16 vCPUs (AMD EPYC).", "Together these used 20 vCPU-minutes."]}}